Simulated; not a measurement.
{"material": "amorphous SiO₂/largely crystalline HfO₂ with an oxide layer of 75% Ti and 25% Eu", "family": "dipole layers between amorphous silica and largely crystalline hafnia", "design": {"dopant": "Eu", "codopant": "Ti", "share": 75}, "added_cations_1e14_per_cm2": {"Eu": 1.81, "Ti": 5.44}, "method": "Learned potentials made this structure. NEP89 quenched the two films, and PET-MAD relaxed them, and then, with every mass set to 25 u, melted the middle of the stack at 5000 K, held it at 3200 K for 4.5 ps, cooled it to 1400 K in 9 ps and then to 100 K, and relaxed it. r²SCAN in VASP at 420 eV (PAW, Γ point, dipole correction) then relaxed it for up to 12 steps, towards 0.12 eV/Å. Atoms tagged 0 stayed where the potentials put them, and those tagged 2 moved as one body. A threshold shift is the vacuum step of a blank, which is the same stack with a layer of HfO₂, less this stack's. The learned potential is poor for open 4f shells, so it melted Y in place of Eu, and only the DFT relaxation tells the two apart. There Eu is trivalent, with its 4f electrons held in the core, so their levels are left out of the gap. Our DFT code has no PAW file of Eu, Gd or Yb with 4f in the core, so VASP calculated these cells. The undoped ones are our DFT code's.", "check_against_measurements": "This method missed its check: for six elements, differences between mean shifts were 0.32 V off, where 0.25 was allowed and predicting no change gives 0.44. That supports a large change's direction, and not its size. The other quantities are unchecked. No measured shift was compared for Eu. Measured with Ti alone, in other stacks: about +0.25 V for 1 nm of its oxide (Maeng et al., Applied Physics Letters 96, 082905, 2010).", "limits": "There is no silicon channel, gate metal or fixed charge, and the layer was put at the interface by hand. The potentials have no explicit long-range electrostatics. PET-MAD's energies favour large dipoles more than r²SCAN's do, so it probably exaggerates differences between layers. The slab's free faces can set its gap. The melt's height is fixed by an assumed volume for each oxide, which the added thickness mostly repeats.", "note": "This is one small glass. Its step scatters from glass to glass by 0.6 to 1.2 V, depending on the layer, so only the mean of many is a prediction. A state's shares are of its weight inside VASP's PAW spheres, and another division would give other shares.", "zero_of_the_shifts": "The blank only adds HfO₂ to HfO₂, which should shift nothing, yet its vacuum step lies 0.26 ± 0.05 V from that of the stack with no layer, for an unknown cause. So the zero of these shifts is unsure by about that much, and those from the blank were mostly more negative than the measured ones. This layer's mean shift is negative from the blank and positive from the stack with no layer, so the calculation doesn't show which way it moves a threshold.", "threshold_shift_of_all_cells_V": {"mean": -0.197, "standard_error": 0.057, "cells": 125, "mean_from_the_stack_with_no_layer": 0.061}, "r2SCAN": {"vacuum_step_hafnia_less_silica_eV": -1.683, "slab_gap_eV": 3.248, "highest_filled_state_shares": {"Si": 0.0, "O": 0.9, "Hf": 0.04, "Eu": 0.02, "Ti": 0.03}, "lowest_empty_state_shares": {"Si": 0.0, "O": 0.09, "Hf": 0.02, "Eu": 0.0, "Ti": 0.89}, "threshold_shift_V": 0.436, "largest_force_left_eV_per_angstrom": 0.109, "dopants": {"Eu": {"effective_coordination_number": 5.73, "oxygen_bond_angstrom": 2.344, "share_of_its_oxygens_on_Si": 0.0, "share_of_its_oxygens_on_Hf": 0.73}, "Ti": {"effective_coordination_number": 4.61, "oxygen_bond_angstrom": 1.898, "share_of_its_oxygens_on_Si": 0.26, "share_of_its_oxygens_on_Hf": 0.52}}, "Si_O_Si_bridges": 45, "oxygens_on_one_Si": 6, "O_O_bonds": 0}, "structure_from_the_learned_potentials": {"cell_angstrom": [10.5, 10.5, 29.0], "elements": "Si O O O O O O Si O Si O O Si O Si Si O O O O O O O Si O Si Si Si O Si O O Si O Si O O O Si Si O O O O O O Si Si O O O O O O Si Si O O O O O Si Si O O O O Si O Si O Si Hf O O Hf O O Hf Hf Hf O O Hf O O Hf O O O O O O Hf Hf O O Hf O O O O O O O O Hf O O Hf O O Hf Hf O O Hf O O O O O O Hf O Hf O O O Hf O O O Hf Hf Hf Hf O O O O O Hf Hf O Eu O O Ti Ti O Ti O O O O Eu O O O O Ti O Ti O Ti O", "tags": "11101010101011101001100101010110001111101001011000011100110100110100000121111222111222112121221211121112111222122122121122212111121221212121222211111111111111111111111", "positions_angstrom": [[7.334, 3.762, 11.776], [2.637, 10.172, 11.313], [2.087, 5.804, 18.172], [4.388, 4.452, 6.112], [2.474, 7.495, 11.556], [7.135, 4.186, 6.045], [2.107, 2.206, 11.814], [8.097, 5.47, 6.42], [7.265, 2.18, 12.058], [2.338, 1.19, 5.856], [6.38, 1.172, 9.854], [5.652, 2.505, 7.489], [5.576, 7.231, 9.665], [7.019, 6.497, 9.903], [9.815, 5.224, 12.592], [0.326, 8.301, 8.481], [8.23, 8.433, 11.718], [5.387, 7.601, 8.09], [7.51, 8.94, 7.023], [6.564, 10.276, 12.27], [2.424, 4.811, 10.974], [2.685, 3.723, 7.824], [7.8, 0.941, 7.614], [1.446, 3.518, 11.095], [9.202, 10.196, 5.468], [6.198, 1.118, 11.474], [0.176, 9.542, 5.799], [3.3, 6.118, 11.397], [9.549, 5.746, 5.72], [3.179, 1.193, 11.136], [9.827, 6.357, 11.42], [5.148, 8.707, 5.828], [6.307, 1.23, 8.261], [0.181, 9.492, 7.413], [1.791, 8.832, 11.003], [5.85, 4.292, 12.1], [9.57, 8.141, 9.484], [3.948, 5.915, 12.861], [7.361, 5.122, 9.136], [5.132, 10.328, 6.084], [8.341, 4.552, 12.751], [1.743, 5.409, 5.884], [5.978, 4.854, 8.326], [4.344, 6.329, 10.171], [0.517, 6.892, 7.691], [3.343, 1.639, 9.569], [5.877, 7.517, 14.788], [0.481, 6.482, 6.117], [0.49, 7.967, 5.331], [2.345, 2.781, 5.399], [3.814, 0.568, 5.539], [5.715, 8.484, 10.689], [1.618, 8.672, 9.392], [0.222, 3.978, 12.041], [2.765, 4.144, 6.254], [6.256, 7.944, 6.759], [7.737, 3.99, 10.211], [6.302, 7.795, 13.256], [8.501, 5.274, 7.996], [4.634, 1.376, 11.795], [6.557, 0.323, 5.421], [7.849, 10.387, 6.352], [6.68, 8.71, 11.983], [0.309, 8.853, 11.698], [1.267, 0.123, 5.227], [1.099, 2.914, 9.597], [5.297, 0.058, 7.71], [2.272, 2.344, 8.57], [1.971, 1.234, 7.44], [5.749, 4.013, 6.935], [7.004, 6.656, 6.14], [9.594, 7.928, 11.099], [10.003, 2.214, 23.338], [3.426, 3.341, 16.323], [7.153, 4.0, 19.987], [0.636, 5.55, 19.565], [9.817, 0.483, 19.868], [3.605, 3.962, 23.765], [2.163, 7.461, 22.243], [4.754, 5.711, 23.331], [3.438, 4.208, 18.212], [8.238, 3.93, 16.368], [7.108, 5.781, 17.872], [10.001, 5.713, 23.346], [6.003, 5.712, 21.746], [6.045, 0.461, 23.712], [0.404, 2.252, 19.664], [1.946, 3.852, 19.911], [8.854, 7.464, 23.773], [1.742, 9.232, 18.012], [8.857, 0.47, 23.773], [1.866, 0.403, 20.117], [8.854, 3.962, 23.768], [4.752, 9.208, 23.336], [0.532, 9.367, 19.714], [0.753, 9.206, 21.761], [10.462, 4.639, 17.52], [8.63, 4.385, 18.464], [9.534, 8.98, 18.378], [0.796, 3.964, 23.711], [6.924, 9.385, 17.996], [5.734, 5.879, 14.945], [9.905, 3.994, 20.073], [3.281, 9.21, 21.949], [1.633, 7.506, 20.04], [4.548, 0.414, 19.872], [3.157, 7.501, 18.528], [8.532, 2.214, 21.949], [0.797, 0.463, 23.711], [7.418, 7.463, 22.239], [6.586, 1.59, 17.952], [3.605, 7.461, 23.764], [10.004, 9.212, 23.348], [5.811, 5.786, 19.609], [8.532, 9.215, 21.962], [3.277, 5.712, 21.948], [8.373, 0.452, 18.322], [0.76, 2.212, 21.756], [4.624, 4.146, 19.907], [7.119, 0.438, 20.144], [0.751, 5.716, 21.759], [3.284, 2.21, 21.954], [6.046, 3.968, 23.711], [5.682, 2.257, 19.661], [3.606, 0.459, 23.767], [5.727, 9.262, 19.704], [1.387, 1.781, 17.966], [9.193, 2.356, 18.345], [4.365, 9.122, 18.027], [7.419, 0.464, 22.245], [7.071, 7.532, 19.942], [8.53, 5.714, 21.958], [6.045, 7.458, 23.707], [8.091, 7.582, 17.832], [7.416, 3.964, 22.239], [3.072, 0.488, 18.347], [4.752, 2.211, 23.344], [9.415, 0.341, 16.554], [6.006, 2.218, 21.761], [6.878, 8.012, 15.989], [0.795, 7.464, 23.721], [6.006, 9.207, 21.754], [2.167, 3.961, 22.238], [2.168, 0.46, 22.24], [5.642, 3.779, 17.492], [0.226, 9.022, 16.308], [10.18, 5.899, 13.998], [9.446, 7.198, 16.381], [6.575, 4.573, 16.17], [5.286, 2.026, 16.501], [3.56, 3.358, 13.588], [5.508, 9.638, 16.389], [9.343, 6.345, 19.06], [4.035, 0.568, 16.514], [0.99, 4.079, 15.24], [6.29, 0.574, 15.702], [10.279, 2.432, 16.34], [1.429, 7.175, 15.841], [4.474, 7.516, 20.04], [4.488, 6.022, 18.014], [4.646, 8.516, 15.177], [2.335, 2.922, 14.904], [5.844, 3.284, 15.049], [0.272, 5.868, 15.774], [4.043, 2.234, 18.426], [4.88, 4.52, 13.597], [1.382, 1.442, 15.14]]}, "structure_after_r2SCAN": {"cell_angstrom": [10.5, 10.5, 29.0], "elements": "Si O O O O O O Si O Si O O Si O Si Si O O O O O O O Si O Si Si Si O Si O O Si O Si O O O Si Si O O O O O O Si Si O O O O O O Si Si O O O O O Si Si O O O O Si O Si O Si Hf O O Hf O O Hf Hf Hf O O Hf O O Hf O O O O O O Hf Hf O O Hf O O O O O O O O Hf O O Hf O O Hf Hf O O Hf O O O O O O Hf O Hf O O O Hf O O O Hf Hf Hf Hf O O O O O Hf Hf O Eu O O Ti Ti O Ti O O O O Eu O O O O Ti O Ti O Ti O", "tags": "11101010101011101001100101010110001111101001011000011100110100110100000121111222111222112121221211121112111222122122121122212111121221212121222211111111111111111111111", "positions_angstrom": [[7.34, 3.825, 11.778], [2.666, 10.195, 11.291], [2.058, 5.858, 18.11], [4.388, 4.452, 6.112], [2.454, 7.518, 11.542], [7.135, 4.186, 6.045], [2.103, 2.233, 11.796], [8.097, 5.47, 6.42], [7.249, 2.247, 12.085], [2.338, 1.19, 5.856], [6.392, 1.206, 9.858], [5.652, 2.505, 7.489], [5.59, 7.261, 9.664], [7.029, 6.514, 9.896], [9.838, 5.281, 12.573], [0.326, 8.301, 8.481], [8.259, 8.5, 11.734], [5.387, 7.601, 8.09], [7.51, 8.94, 7.023], [6.585, 10.332, 12.263], [2.435, 4.832, 10.928], [2.685, 3.723, 7.824], [7.8, 0.941, 7.614], [1.449, 3.546, 11.065], [9.202, 10.196, 5.468], [6.205, 1.173, 11.476], [0.176, 9.542, 5.799], [3.283, 6.146, 11.379], [9.549, 5.746, 5.72], [3.189, 1.223, 11.132], [9.837, 6.414, 11.409], [5.148, 8.707, 5.828], [6.307, 1.23, 8.261], [0.181, 9.492, 7.413], [1.813, 8.866, 10.967], [5.867, 4.403, 12.067], [9.557, 8.169, 9.465], [3.894, 5.959, 12.863], [7.362, 5.134, 9.135], [5.132, 10.328, 6.084], [8.37, 4.593, 12.748], [1.743, 5.409, 5.884], [5.978, 4.854, 8.326], [4.359, 6.375, 10.192], [0.517, 6.892, 7.691], [3.354, 1.661, 9.566], [5.85, 7.58, 14.725], [0.481, 6.482, 6.117], [0.49, 7.967, 5.331], [2.345, 2.781, 5.399], [3.814, 0.568, 5.539], [5.756, 8.544, 10.648], [1.637, 8.673, 9.363], [0.237, 4.037, 12.01], [2.765, 4.144, 6.254], [6.256, 7.944, 6.759], [7.764, 4.016, 10.217], [6.294, 7.84, 13.203], [8.501, 5.274, 7.996], [4.64, 1.42, 11.794], [6.557, 0.323, 5.421], [7.849, 10.387, 6.352], [6.701, 8.771, 11.952], [0.319, 8.924, 11.625], [1.267, 0.123, 5.227], [1.089, 2.916, 9.584], [5.297, 0.058, 7.71], [2.272, 2.344, 8.57], [1.971, 1.234, 7.44], [5.749, 4.013, 6.935], [7.004, 6.656, 6.14], [9.6, 7.978, 11.077], [9.951, 2.296, 23.218], [3.424, 3.391, 16.258], [7.11, 4.076, 19.893], [0.595, 5.634, 19.474], [9.792, 0.568, 19.771], [3.554, 4.045, 23.645], [2.111, 7.544, 22.123], [4.702, 5.793, 23.211], [3.394, 4.277, 18.136], [8.192, 4.032, 16.318], [7.073, 5.87, 17.804], [9.95, 5.796, 23.226], [5.951, 5.794, 21.626], [5.993, 0.543, 23.592], [0.351, 2.336, 19.565], [1.892, 3.93, 19.816], [8.802, 7.547, 23.653], [1.704, 9.342, 17.928], [8.805, 0.552, 23.653], [1.827, 0.484, 20.023], [8.803, 4.044, 23.648], [4.7, 9.291, 23.216], [0.494, 9.459, 19.61], [0.701, 9.289, 21.641], [10.419, 4.744, 17.432], [8.584, 4.471, 18.408], [9.485, 9.072, 18.309], [0.744, 4.047, 23.591], [6.886, 9.469, 17.902], [5.674, 5.953, 14.899], [9.869, 4.088, 19.976], [3.229, 9.292, 21.829], [1.593, 7.598, 19.926], [4.517, 0.476, 19.762], [3.106, 7.565, 18.401], [8.481, 2.297, 21.829], [0.745, 0.546, 23.591], [7.367, 7.546, 22.119], [6.53, 1.64, 17.861], [3.553, 7.544, 23.644], [9.952, 9.295, 23.228], [5.744, 5.884, 19.504], [8.48, 9.298, 21.842], [3.225, 5.794, 21.828], [8.328, 0.532, 18.268], [0.708, 2.295, 21.636], [4.582, 4.248, 19.809], [7.076, 0.512, 20.044], [0.699, 5.798, 21.639], [3.232, 2.293, 21.834], [5.994, 4.051, 23.591], [5.633, 2.352, 19.556], [3.554, 0.542, 23.647], [5.678, 9.334, 19.595], [1.339, 1.854, 17.883], [9.131, 2.445, 18.281], [4.322, 9.179, 17.927], [7.368, 0.547, 22.125], [7.029, 7.617, 19.84], [8.479, 5.797, 21.838], [5.993, 7.54, 23.587], [8.08, 7.67, 17.746], [7.364, 4.047, 22.119], [3.03, 0.576, 18.281], [4.7, 2.294, 23.224], [9.291, 0.426, 16.486], [5.954, 2.3, 21.641], [6.85, 8.067, 15.927], [0.744, 7.546, 23.601], [5.954, 9.29, 21.634], [2.116, 4.044, 22.118], [2.117, 0.543, 22.12], [5.607, 3.83, 17.462], [0.22, 9.183, 16.162], [10.215, 5.972, 13.97], [9.441, 7.294, 16.308], [6.527, 4.673, 16.142], [5.253, 2.103, 16.414], [3.56, 3.377, 13.535], [5.465, 9.718, 16.318], [9.312, 6.428, 18.966], [4.004, 0.646, 16.467], [1.018, 4.149, 15.178], [6.216, 0.663, 15.558], [10.174, 2.516, 16.216], [1.473, 7.242, 15.87], [4.424, 7.584, 19.914], [4.447, 6.096, 17.897], [4.624, 8.594, 15.089], [2.318, 2.945, 14.839], [5.828, 3.376, 14.991], [0.29, 5.944, 15.765], [3.967, 2.324, 18.397], [4.86, 4.575, 13.563], [1.341, 1.46, 15.065]]}, "run_times": ["melt and quench of 2 cells with the learned potential PET-MAD, 64 runs (167 atoms): 2,162 to 5,588 s each on 4 vCPUs (AMD EPYC, Intel Xeon).", "r²SCAN relaxation in VASP, 128 runs (167 atoms): 905 to 18,581 s each on 16 vCPUs (AMD EPYC, Intel Xeon).", "HSE06 single point in VASP, 4 runs (167 atoms): 1,545 to 2,309 s each on 16 vCPUs (AMD EPYC)."]}